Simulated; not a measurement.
{"formula": "Y2RuB6", "space_group": "Pbam", "property": "optical response and colour of a metal", "method": {"name": "r²SCAN", "program": "dft", "known_error": "In our tests on 21 metals, its reflectance near 633 nm missed the measured one by 4 percentage points in the median, but by 19 to 28 in copper, TiN and AuAl₂, and in an earlier test by 38 in VN."}, "notes": ["The spectrum is that of independent particles, without local fields or spin–orbit coupling. The free electrons' damping isn't calculated, but taken as 0.1 eV. The transitions between bands are smeared by 0.1 eV, and their lifetimes, which would smooth peaks and dips, are left out.", "A reflectance is a flat surface's at normal incidence, and the colour is that of its mirror reflection in daylight. They and ε are means over polarisations. The film is free-standing and has that mean ε, and the sunlight is AM1.5G. The sphere is far smaller than the wavelength, and a value for a range is a mean over photon energy.", "The lowest plasmon is taken as the first energy at which ε₁ rises through zero with an ε₂ under 2, or under 5 if that zero is sharp. The strongest peak of energy loss can lie far higher. Over 8 eV ε₁ often grazes zero, so the plasmon can be many eV wide, and another zero could have counted. Its energy hasn't been tested against measurement."], "values": {"unscreened_plasma_energy_of_free_electrons_eV": 1.6, "least_unscreened_plasma_energy_over_polarisations_eV": 1.23, "polarisation_of_plasmon_and_onset": "along a", "lowest_plasmon_eV": 19.87, "interband_onset_eV": null, "reflectance_percent": {"450 nm": 45, "550 nm": 48, "633 nm": 47, "650 nm": 48}, "permittivity_at_633_nm": {"ε1": 14, "ε2": 18}, "interband_ε2": {"0.5 eV": 11, "0.75 eV": 6.9, "1 eV": 12, "1.25 eV": 12, "1.5 eV": 16, "2 eV": 18, "3 eV": 16, "5 eV": 9.2}, "colour_CIELAB": {"L*": 75, "a*": -1, "b*": 2, "C*": 2}, "sunlight_absorbed_by_an_opaque_piece_percent": 54, "daylight_through_a_10_nm_film_percent": 23, "width_of_hyperbolic_range_eV": 0.0, "absorption_of_a_small_sphere_in_water_um2_per_um3": {"400 to 700 nm": 11, "700 to 1350 nm": 2.8}, "mean_interband_ε2_from_800_to_2500_nm": 11}, "structure": {"cell": {"a": 9.147, "b": 11.514, "c": 3.66}, "sites": [["Y", "4g", 0.056, 0.1271, 0], ["Y", "4g", 0.177, 0.414, 0], ["Ru", "4g", 0.1379, 0.6788, 0], ["B", "4h", 0.0157, 0.2871, 0.5], ["B", "4h", 0.0539, 0.5676, 0.5], ["B", "4h", 0.112, 0.969, 0.5], ["B", "4h", 0.1324, 0.8142, 0.5], ["B", "4h", 0.2096, 0.2331, 0.5], ["B", "4h", 0.2471, 0.5802, 0.5]], "relaxed_in": "r²SCAN", "starting_structure": "a calculated one from the Materials Project"}, "ground_state": {"method": "r²SCAN", "program": "dft", "energy_above_hull_meV_per_atom": 0, "magnetic_order": "none"}, "notes_on_the_results": {"notes": ["The free electrons' plasma energy is 1.60 eV (1.8 along a, 1.7 along b and 1.2 along c). The plasmon is given for light polarised along a, where the crystal conducts best. That polarisation's ε₁ first rises through zero at 0.40 eV, but with an ε₂ of 20 that is too damped to count as a plasmon. The lowest zero that is sharp, or has little loss, is the plasmon at 19.87 eV.", "Up to 8 eV, the mean ε₂ of the transitions between bands has a local peak of 19 at 2.2 eV. For light polarised along a, the ε₂ of the transitions between bands is already over 1 at 0.3 eV, the lowest energy that is looked at, so no onset is given. A clear window, in which it stays under 1 just above the plasmon, is looked for only where the plasmon lies under 5 eV.", "At 633 nm, depending on the polarisation, it reflects 46% along a, 48% along b and 48% along c, a contrast of 2 points.", "The absorption of a small sphere of it in water has no strong, clear peak between 0.5 and 5 eV, but rises to 39 μm² per μm³ by 5 eV. The sphere's plasmon needs ε₁ near −3.5 and a small ε₂.", "From 5.15 eV to 6.39 eV, ε₁ is negative for one polarisation and positive for another, and that is the widest of several such stretches. But to count as hyperbolic it has to be larger in size than ε₂ in both, and no such range is 0.05 eV wide. Within that stretch it comes nearest at 5.48 eV, where ε is 3.1 + 8.5i along a, 2.1 + 8.6i along b and −0.97 + 9.2i along c."]}, "run_times": {"this_property": ["r²SCAN single point with independent-particle optics (36 atoms, 162 k-points, 187 empty bands): 37 min on 16 vCPUs (AMD EPYC)."]}}